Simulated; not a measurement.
{"formula": "V2MoPt", "space_group": "P4/mmm", "property": "orbital make-up of the electronic states", "method": {"name": "r²SCAN, with Löwdin's projections of the states", "program": "our DFT code", "known_error": "In our tests on 61 crystals, our DFT code and VASP agreed within 0.05 eV on a centre and 1 point on a share nine times in ten, but another choice of orbitals often changes a share by 10 to 60% of itself, and typically moves a centre by 0.1 eV, or by 0.3 for an early metal's d and 0.7 for a metal's p."}, "notes": ["Our DFT code projects the states on free atoms' orbitals, made orthogonal by Löwdin's method, and our own script averages over energy, so counts and shares are approximate.", "A shell's centre is the mean energy of the middle 80% of its filled states, over all its element's atoms, and its marks are the means around their 10% and 90% points. Its count includes its share of the bonds, so a formally empty shell has one too.", "Energies are from the Fermi level, and states are counted down to −12 eV, or −17 for V 3d and Mo 4d. A shell may have gaps between its marks, so its centre is a mean and needn't be a level. Weight in a distant band can pull a mark far out, and the centre too.", "Densities of states are of both spins, and are converged to about 5%, except beside narrow peaks and in dips. Those at the Fermi level are averaged over about 0.1 eV, so beside a steep edge they take in its tail.", "The rest of the states lies in shells that aren't named, such as most elements' outer s, or in no orbital, as between the atoms. Most metals' empty p shells aren't projected on, so their neighbours' counts and shares take in part of that weight.", "These states are calculated without spin–orbit coupling, which would split Pt 5d.", "The remaining notes are on the crystal's structure and ground state.", "r²SCAN can give a metal moments that are too large, or that the real one lacks, and can choose the wrong order."], "caution": "The crystal's structure or ground state is in some doubt; see the notes after the results.", "structure": {"cell": {"a": 3.097, "c": 6.006}, "sites": [["V", "2g", 0, 0, 0.2378], ["Mo", "1c", 0.5, 0.5, 0], ["Pt", "1d", 0.5, 0.5, 0.5]], "relaxed_in": "r²SCAN", "starting_structure": "a calculated one from the Alexandria database"}, "values": {"filled_shells": {"V 3d": {"electrons_per_atom": 3.8, "centre_eV": -2.15, "lower_mark_eV": -4.8, "upper_mark_eV": -0.3}, "Mo 4d": {"electrons_per_atom": 5.4, "centre_eV": -2.57, "lower_mark_eV": -4.6, "upper_mark_eV": -1.1}, "Pt 5d": {"electrons_per_atom": 8.9, "centre_eV": -4.23, "lower_mark_eV": -5.6, "upper_mark_eV": -1.7}}, "states_at_the_fermi_level_per_eV_per_atom": 0.89, "mean_states_per_eV_per_atom_in_ranges_from_the_fermi_level": {"−1.5 to 0 eV": 0.87, "−0.3 to 0 eV": 0.98, "0 to 0.3 eV": 0.86, "0 to 1.5 eV": 1.18}, "shares_at_the_fermi_level_percent": {"V 3d": 67, "Pt 5d": 14, "Mo 4d": 7, "the rest": 11}, "states_at_the_fermi_level_per_eV_per_atom_of_its_element": {"V 3d": 1.19, "Mo 4d": 0.26, "Pt 5d": 0.51}}, "ground_state": {"method": "r²SCAN", "program": "our DFT code", "energy_above_hull_meV_per_atom": 116, "magnetic_order": "antiferromagnetic", "kind_of_order_is_decided_in_this_method": false}, "notes_on_the_results": {"notes": ["Within 1.5 eV of the Fermi level the density of states, per eV and atom and averaged over about 0.1 eV, is highest (1.62) at +0.70 eV. Within 1.5 eV of the Fermi level it is lowest (0.55) at −0.60 eV.", "The remaining notes are on the crystal's structure and ground state.", "The magnetic order is undecided, since the lowest states are too close to rank with confidence."]}, "run_times": {"this_property": ["Our DFT code, r²SCAN single point with density of states (8 atoms, 363 k-points, 2,646-point k-mesh for the density of states, spin-polarised): 24 s on 16 vCPUs (Intel Xeon)."]}}